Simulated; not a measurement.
{"formula": "BaTiO3", "space_group": "P4mm", "property": "point defect", "of": {"defect": "Eu on Ba's site"}, "method": {"name": "HSE06 supercell at one k-point, with the atoms relaxed from where r²SCAN left them after a search in PBEsol, and corrected for its size", "program": "VASP 6.6.1, with our DFT code for the band gap and the permittivities, and pydefect 0.10.1 for the correction", "known_error": "Levels of a 4f shell weren't checked against measurement, but in r²SCAN Eu's lay 1.1 and 2.9 eV nearer the valence band, in two crystals, than an empirical model of spectra puts them; those tests had no relaxation in the hybrid."}, "notes": ["Charges from +3 to −1 were calculated, in a supercell of 60 atoms whose images lie 9.8 Å apart. There, at one mean-value k-point, away from Γ, VASP relaxed 28 defect structures with PBEsol, and then, with r²SCAN, the best at each charge that the defect held. A relaxation stops, often at its first step in the second functional, once it is predicted to gain under 4 meV more in the first or 8 meV in the second, and that gain is counted. One that runs out of steps may have up to 50 meV left. The size correction (after Kumagai and Oba) uses a static permittivity taken as 21 to over 200 by axis. In our DFT code's perturbation theory with r²SCAN a polar vibration is imaginary, at 129i cm⁻¹, so the crystal has no static permittivity of its own, and that vibration is taken as real and very soft.", "Each charge's spin was set by Hund's rule. Only the nearest neighbours are listed, so longer bonds may be left out.", "In such a compound of Ti, HSE06's gap may be too wide as well as too narrow, and the levels' depths err with it.", "The remaining notes are on the crystal's structure and ground state.", "The gap in r²SCAN is typically 20 to 30% too narrow, by our tests."], "caution": "Some of these results are doubtful; see the notes after them.", "values": {"host_band_gap_eV": 3.35, "stable_charges": [1, 0], "transition_levels": [{"charges": "+1/0", "above_valence_band_eV": 2.37, "below_conduction_band_eV": 0.98}], "capture_of_a_carrier": {"charge_before": 0, "captures": "hole", "zero_phonon_line_eV": 2.37, "relaxation_energy_eV": null, "mean_phonon_energy_meV": null, "huang_rhys_factor": null, "classical_barrier_to_nonradiative_capture_eV": null, "emission_peak_if_radiative_eV": null, "emission_width_at_300_K_eV": null}}, "structure": {"cell": {"a": 3.972, "c": 4.113}, "sites": [["Ba", "1a", 0, 0, 0], ["Ti", "1b", 0.5, 0.5, 0.4819], ["O", "1b", 0.5, 0.5, 0.0391], ["O", "2c", 0.5, 0, 0.5222]], "relaxed_in": "r²SCAN", "starting_structure": "a measured one from the Crystallography Open Database"}, "ground_state": {"method": "r²SCAN", "program": "our DFT code", "energy_above_hull_meV_per_atom": 0, "magnetic_order": "none"}, "notes_on_the_results": {"notes": ["By its imaginary polar vibration the perfect crystal would distort at 0 K, and these numbers are for the undistorted form.", "VASP then relaxed the perfect cell and four of the defect's structures in HSE06, on the same lattice. The perfect cell's atoms moved by up to 0.02 Å, which gained 0.09 eV, and the defect's structures were given the same moves beforehand. The valence-band top is the perfect cell's highest level, moved by r²SCAN's step from its k-point to the true top. The gap of 3.35 eV is HSE06's by our DFT code on r²SCAN's structure, plus the 0.04 eV by which relaxing widened it at the cell's k-point.", "With r²SCAN, VASP also ran the states that are stable or nearly so in a larger supercell, of 130 atoms whose images lie 12.6 Å apart, but at a charge of −1, a carrier that was held in the first cell didn't stay localised there. So they all keep the first cell's energies, of which that state's is less sure than usual.", "As the Fermi level rises through the gap, the defect's charge goes from +1 to 0. (+1/0) lies 2.37 eV above the valence-band top and 0.98 eV below the conduction-band bottom. No negative state was found to be stable in the gap.", "Counting from the valence-band top, the study from r²SCAN's energies, in HSE06's gap of 3.31 eV on r²SCAN's structure, has (+1/0) at 2.10 eV; (0/−1) at 3.22 eV. That study's figures are by VASP.", "At a charge of +1, with six unpaired electrons and 99% of the atoms' spin on one Eu, it has 8 O at 2.34 to 2.79 Å, where Ba had 12 O at 2.78 to 2.94 Å (of which 4 O are now 3.30 Å away), and lies 0.5 Å off the site. At a charge of 0, with seven unpaired electrons and 98% of the atoms' spin on one Eu, it has 12 O at 2.61 to 3.06 Å, where Ba had 12 O at 2.78 to 2.94 Å.", "In HSE06 some of the charge is in a band at a charge of −1, so that state is left out.", "The defect's own relaxation in HSE06 gained 0.65 eV at +3, 0.05 eV at +1 and 0.06 eV at 0.", "At a charge of 0 the defect can capture a hole from the valence-band top, which frees 2.37 eV. The energy that the atoms then give to phonons is too sensitive to the small forces that were left on the initial structure, so it isn't given, and nor is what follows from it. Any error in HSE06's gap passes into these energies. Transitions within Eu's own d or f shells weren't calculated. In our one test, HSE06 put the emission of C in GaN 0.6 eV too low.", "Where Eu has a partly filled d or f shell, its levels are less sure, since its starting structures and spins are r²SCAN's, and a hybrid too can misplace such a shell. Spin–orbit coupling is left out, though it is strong in the f shell of Eu.", "Another form of this crystal is 2 meV per atom lower, so this one may be unstable to a distortion that this supercell can't hold.", "At least one of VASP's SCFs in the hybrid diverged. Our script discards such an SCF and tries again, with gentler mixing or else by direct minimisation (ALGO = All), which the inputs here may not show. A retry can fail too, or end in an electronic state that isn't the lowest."]}, "run_times": {"this_property": ["Our DFT code, r²SCAN single point (5 atoms, 128 k-points): 5 s on 4 vCPUs (AMD EPYC).", "Our DFT code, HSE06 single point (5 atoms, 128 k-points): 11 s on 16 vCPUs (AMD EPYC).", "Our DFT code, r²SCAN single point with band energies (5 atoms, 250 k-points, bands at 4 k-points): 5 s on 4 vCPUs (AMD EPYC).", "Our DFT code, r²SCAN DFPT Γ-point phonons, permittivity and Born charges with their ground state (5 atoms, 250 k-points, further k-points of its own for the field's response): 31 s on 4 vCPUs (Intel Xeon).", "pydefect, finite-size charge corrections, 37 runs: 2 to 5 s each on 4 vCPUs, summing to 95 s.", "Its runs, timed or not, include those on the perfect crystal, and the semilocal search for the defect's structures."]}}